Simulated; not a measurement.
{"formula": "SrO", "space_group": "Fm-3m", "property": "the optical frequencies, with the atoms that move in each", "method": {"name": "lattice dynamics at Γ, starting from the crystal as relaxed in HSEsol", "program": "our DFT code", "run_in": "HSEsol", "as_run": ["Our DFT code calculated the vibrations at Γ by perturbation theory in HSEsol, for the relaxed crystal."], "in_general": "The harmonic frequencies at the zone centre of the primitive cell are calculated in the ground state's own method and magnetic order, for a metal or an insulator. They leave out the longitudinal shift, anharmonicity and the rest of the zone, so they can't show that a crystal is stable. Against 15 or more crystals' measurements, r²SCAN's and HSE06's highest frequency was typically 2 or 3% off, more if soft. Our DFT code gives the force constants, or VASP the forces on displaced atoms, from which our own scripts take them. The scripts impose the crystal's symmetry and the acoustic sum rule, and find the modes."}, "notes": ["Our DFT code calculated the vibrations at Γ by perturbation theory in HSEsol, for the relaxed crystal."], "structure": {"cell": {"a": 5.103}, "sites": [["Sr", "4a", 0, 0, 0], ["O", "4b", 0.5, 0.5, 0.5]], "relaxed_in": "HSEsol", "starting_structure": "a measured one from the Crystallography Open Database"}, "values": {"lowest_optical_vibration_at_Γ_in_cm⁻¹": 219, "highest_vibration_at_Γ_without_the_longitudinal_shift_in_cm⁻¹": 219}, "notes_on_the_results": {"notes": ["Optical vibrations at Γ in cm⁻¹: 219 (×3). Its kinetic energy is 85% O and 15% Sr. In a polar crystal these are the transverse frequencies.", "Each element's frequency in cm⁻¹, if one of its atoms moved in every primitive cell, all in step, with the other atoms held, as a root mean square over sites and directions: Sr 86 and O 201. That leaves out the forces between an atom and its own copies, the nearest 3.6 Å away, so an atom that moved alone could be far faster. The root mean square of all the frequencies at Γ, with the three acoustic ones as zero, is 155 cm⁻¹."]}, "run_times": {"this_calculation": ["Our DFT code, HSEsol DFPT Γ-point phonons with their ground state (2 atoms, 7×7×7 k-mesh): 48 s on 16 vCPUs (Intel Xeon)."]}}